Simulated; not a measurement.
{"formula": "Ca2Mn2As2N", "space_group": "I4/mmm", "property": "plasma frequency and Fermi velocity", "method": {"name": "r²SCAN", "program": "The DFT code and BoltzTraP2 26.3.1", "known_error": "In our tests on 28 metals, its plasma frequencies missed the measured ones by 13% in the median and were mostly too high, most of all in the magnets Fe and FeSn, at 1.7 and 2.6 times the measured."}, "notes": ["BoltzTraP2 interpolated the bands from 540 irreducible k-points. The sums over the Fermi surface are at 300 K, without spin–orbit coupling. The plasma frequency is Drude's, unscreened. All electrons are taken to have one mean free path λ, which isn't calculated. Correlations that make electrons heavier are left out.", "These are the figures of the magnetic order that is given, and can change much with that order.", "The remaining notes are on the crystal's structure and ground state.", "r²SCAN can give a metal moments that are too large, or that the real one lacks, and can choose the wrong order."], "structure": {"cell": {"a": 4.128, "c": 14.961}, "sites": [["Ca", "4e", 0, 0, 0.1641], ["Mn", "4c", 0, 0.5, 0], ["As", "4e", 0, 0, 0.3716], ["N", "2a", 0, 0, 0]], "relaxed_in": "r²SCAN", "starting_structure": "a calculated one from the Alexandria database"}, "values": {"plasma_frequency_eV": 1.94, "rms_fermi_velocity_1e5_m_per_s": 3.4, "resistivity_times_mean_free_path_1e-16_ohm_m2": 46.9, "lowest_plasma_frequency_eV": 1.65, "highest_plasma_frequency_eV": 2.07, "resistivity_times_mean_free_path_along_best_axis_1e-16_ohm_m2": 41.3, "resistivity_times_mean_free_path_along_worst_axis_1e-16_ohm_m2": 64.4}, "ground_state": {"method": "r²SCAN", "program": "dft", "energy_above_hull_meV_per_atom": 0, "magnetic_order": "antiferromagnetic"}, "notes_on_the_results": {"notes": ["The plasma frequency is 2.07 eV in the ab plane and 1.65 along c, with a root mean square of 1.94. On their own k-mesh, these sums have 0.23 states per eV and atom at the Fermi level.", "The resistivity times λ is 41.3 × 10⁻¹⁶ Ω m² in the ab plane and 64.4 along c, with a harmonic mean of 46.9."]}, "run_times": {"this_property": ["r²SCAN single point with band energies, 7 runs (14 atoms, 392 k-points, spin-polarised): from 30 s (bands at 44 k-points) to 2.1 min (bands at 320 k-points) on 16 vCPUs, summing to 9.2 min.", "BoltzTraP2, band interpolation and Boltzmann transport, 4 runs (14 atoms, 16 bands): from 2 s (44 irreducible k-points) to 5 s (540 irreducible k-points) on 4 vCPUs (AMD EPYC), summing to 12 s.", "Together these used 2.5 vCPU-hours."]}}